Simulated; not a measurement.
{"formula": "W3MoTe8", "space_group": "P-6m2", "property": "Seebeck coefficient against doping and temperature", "of": {"carriers": "electrons"}, "method": {"name": "Boltzmann equation at a constant relaxation time, on HSE06's bands with spin–orbit coupling, as our own script fitted them to its levels and r²SCAN's", "program": "The DFT code and BoltzTraP2 26.3.1", "known_error": "In our tests on 16 doped crystals with gaps under 1 eV in r²SCAN, it missed 66 measured coefficients by 20 μV/K in the median, and nine in ten by under 70."}, "notes": ["BoltzTraP2 interpolated the bands from 52 k-points that symmetry leaves distinct, and misses further points near the edges by about 3 meV.", "Each mass is that of one parabolic band with as many electrons and the same conductivity or Seebeck coefficient. Those are of the electrons alone, and count the undoped crystal's own among them.", "The values without an axis are for grains of all orientations side by side.", "While one sign of carrier conducts, the coefficient depends on how the relaxation time changes with energy, and not on its length. The second set of values has scattering in proportion to the density of states, which in doped crystals missed measurements by more, nearly always falling short, and sometimes had the wrong sign.", "Doping only moves the Fermi level in the static crystal's bands, which is crude at 10²¹ per cm³. Phonon drag and polarons are left out, and whether the crystal can be so doped or so heated isn't calculated.", "The remaining notes are on the crystal's structure and ground state.", "Without spin–orbit coupling, a narrow gap in r²SCAN+rVV10 of a compound of Sb, Te, Hg or Tl can be too wide as well as too narrow.", "With spin–orbit coupling a gap in r²SCAN+rVV10 is usually too narrow, so it needn't be nearer the real one than the gap without."], "caution": "Some of these results are doubtful; see the notes after them.", "structure": {"cell": {"a": 3.54, "c": 28.406}, "sites": [["W", "1a", 0, 0, 0], ["W", "2h", "1/3", "2/3", 0.2501], ["Mo", "1b", 0, 0, 0.5], ["Te", "2g", 0, 0, 0.1868], ["Te", "2g", 0, 0, 0.3134], ["Te", "2h", "1/3", "2/3", 0.0633], ["Te", "2h", "1/3", "2/3", 0.4368]], "relaxed_in": "r²SCAN+rVV10", "starting_structure": "a calculated one from the Alexandria database"}, "values": {"seebeck_coefficient_microvolt_per_K": null}, "ground_state": {"method": "r²SCAN+rVV10", "program": "dft", "energy_above_hull_meV_per_atom": 23, "magnetic_order": "none"}, "notes_on_the_results": {"notes": ["The interpolation puts a band edge 41 meV beyond every calculated level, which is more than our check allows. So the figures are only a guide, and aren't counted as this crystal's values.", "The bands are r²SCAN's, corrected by a fit to HSE06's own levels at 35 k-points. Near the edges the fit misses a point that is left out of it by about 6 meV, on average.", "The bands have a gap of 0.89 eV, against a gap of 0.76 eV in r²SCAN with spin–orbit coupling. HSE06 was made self-consistent on a thin k-mesh, which can widen a narrow gap by about 0.05 eV.", "Within 0.3 eV of their bottom, the conduction bands have minima at a point near k = (0.2, 0.19, 0) (6 valleys, in one spin–orbit branch), at H (2 valleys, in one spin–orbit branch, 0.02 eV higher), at a point near k = (0.2, 0.2, 0) (6 valleys, in one spin–orbit branch, 0.04 eV higher), at K (2 valleys, in one spin–orbit branch, 0.09 eV higher) and further off at other points. Here k is in the reciprocal axes of the conventional cell. Valleys with a barrier of under 15 meV between them count as one. Where the coupling parts the spins, a valley that is named for a point may lie beside it.", "The undoped crystal's own electrons and holes change the coefficient by 10 μV/K or more up to 10¹⁸ per cm³ at 900 K, and the second set's often at heavier doping and lower temperature too. Those values hang on the gap, and on giving electrons and holes the same relaxation time.", "The undoped values hang on the gap, and the coefficient above all on the assumption that electrons and holes have the same relaxation time. At 600 K they hold only for a perfect crystal, since a real one's defects can outnumber so few carriers. At 300 K the gap is too wide for the sums to give them.", "The highest power factor is sought among the dopings of 10¹⁷ to 10²¹ per cm³ that give the coefficient the carriers' own sign, and leave the Fermi level within 0.5 eV of the gap. At 300 K it is still rising at one of those limits. At 300 K its coefficient is under 100 μV/K in size, so the carriers' own conduction of heat would leave a poor thermoelectric."]}, "run_times": {"this_property": ["r²SCAN single point, 2 runs (12 atoms): 13 s (49 k-points) and 31 s (242 k-points) on 4 vCPUs (AMD EPYC).", "r²SCAN single point with band energies (12 atoms, 162 k-points, bands at 61 k-points): 17 s on 16 vCPUs (AMD EPYC).", "r²SCAN single point with band energies (12 atoms, 162 k-points, bands at 11 k-points): 29 s on 4 vCPUs (AMD EPYC).", "r²SCAN+SOC single point with band energies, 3 runs (12 atoms, 64 k-points): from 9 s (bands at 5 k-points) to 42 s (bands at 56 k-points) on 16 vCPUs (AMD EPYC), summing to 77 s.", "Gaussian-process model of a hybrid's correction to the bands, 3 runs: 1 to 2 s each on 4 vCPUs (AMD EPYC), summing to 4 s.", "HSE06+SOC single point with band energies, 5 runs (12 atoms, 25 k-points, bands at 6 k-points, light settings): 1.9 to 6.2 min each on 32 vCPUs, summing to 15 min.", "BoltzTraP2, band interpolation and Boltzmann transport (12 atoms, 32 bands, 52 irreducible k-points): 7 s on 4 vCPUs (AMD EPYC).", "BoltzTraP2, band interpolation and search for valleys (12 atoms, 32 bands, 52 irreducible k-points): 3 s on 4 vCPUs (AMD EPYC).", "Together these used 8.5 vCPU-hours."]}}